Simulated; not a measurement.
{"formula": "MgCo2S4", "space_group": "Fd-3m", "property": "orbital make-up of the electronic states", "method": {"name": "r²SCAN, with Löwdin's projections of the states", "program": "our DFT code", "known_error": "In our tests on 61 crystals, our DFT code and VASP agreed within 0.05 eV on a centre and 1 point on a share nine times in ten, but another choice of orbitals often changes a share by 10 to 60% of itself, and typically moves a centre by 0.1 eV, or by 0.3 for an early metal's d and 0.7 for a metal's p."}, "notes": ["Our DFT code projects the states on free atoms' orbitals, made orthogonal by Löwdin's method, and our own script averages over energy, so counts and shares are approximate.", "A shell's centre is the mean energy of the middle 80% of its filled states, over all its element's atoms, and its marks are the means around their 10% and 90% points. Its count includes its share of the bonds, so a formally empty shell has one too.", "Energies are from the valence-band top, and states are counted down to −12 eV, or −17 for S 3p. A shell may have gaps between its marks, so its centre is a mean and needn't be a level. Weight in a distant band can pull a mark far out, and the centre too.", "The shares of the highest filled and the lowest empty state are means over any states that are degenerate with them. Those within 0.3 eV can differ, since a flatter band nearby can outweigh that state.", "The rest of the states lies in shells that aren't named, such as most elements' outer s, or in no orbital, as between the atoms. Most metals' empty p shells aren't projected on, so their neighbours' counts and shares take in part of that weight.", "The remaining notes are on the crystal's structure and ground state.", "The gap in r²SCAN is typically 20 to 30% too narrow, by our tests."], "structure": {"origin_choice": 2, "cell": {"a": 9.758}, "sites": [["Mg", "8a", 0.125, 0.125, 0.125], ["Co", "16d", 0.5, 0.5, 0.5], ["S", "32e", 0.2674, 0.2674, 0.2674]], "relaxed_in": "r²SCAN", "starting_structure": "a calculated one from the Materials Project"}, "values": {"filled_shells": {"Co 3d": {"electrons_per_atom": 7.6, "centre_eV": -1.42, "lower_mark_eV": -3.8, "upper_mark_eV": -0.4}, "S 3p": {"electrons_per_atom": 4.8, "centre_eV": -3.27, "lower_mark_eV": -5.5, "upper_mark_eV": -0.7}}, "shares_within_0.3_eV_of_the_valence_band_top_percent": {"S 3p": 52, "Co 3d": 46, "the rest": 2}, "shares_within_0.3_eV_of_the_conduction_band_bottom_percent": {"Co 3d": 56, "S 3p": 29, "the rest": 14}, "shares_of_the_highest_filled_state_percent": {"S 3p": 59, "Co 3d": 39, "the rest": 2}, "shares_of_the_lowest_empty_state_percent": {"Co 3d": 57, "S 3p": 30, "the rest": 13}}, "ground_state": {"method": "r²SCAN", "program": "our DFT code", "energy_above_hull_meV_per_atom": 71, "magnetic_order": "none"}, "run_times": {"this_property": ["Our DFT code, r²SCAN single point with density of states (14 atoms, 5×5×5 k-mesh, 10×10×10 k-mesh for the density of states): 8 s on 16 vCPUs (AMD EPYC)."]}}